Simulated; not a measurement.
{"formula": "SO2Cl2", "space_group": "Fdd2", "property": "spin–orbit splittings at the band edges", "method": {"name": "r²SCAN with spin–orbit coupling", "program": "dft", "known_error": "In our tests on 11 semiconductors with no atom heavier than tellurium, r²SCAN's split-off energies were typically 5% under the measured ones (in Carrier and Wei, arXiv:cond-mat/0403409), while its gaps are usually too narrow, and its spin splittings have had only one test against measurement (Sakano et al., arXiv:1205.3005)."}, "notes": ["The bands, and so the gap, were made self-consistent with spin–orbit coupling, with no atom moved.", "Coordinates of k are in the reciprocal axes of the conventional cell.", "The remaining notes are on the crystal's structure and ground state.", "In a crystal of molecules, the gap in r²SCAN+rVV10 was typically 35 to 45% narrower than by G₀W₀ in our tests."], "values": {"r²SCAN_gap_without_the_coupling_eV": 4.33, "r²SCAN_gap_with_the_coupling_eV": 4.33, "valence_top_at": "near k = (0, 0.5, 0)", "conduction_bottom_at": "Γ", "valence_spin_splitting_meV": 4, "conduction_spin_splitting_meV": 0, "conduction_spin_splitting_coefficient_α_eV_Å": "under 0.05"}, "structure": {"cell": {"a": 9.99, "b": 14.542, "c": 5.701}, "sites": [["S", "8a", 0, 0, 0], ["Cl", "16b", 0.1077, 0.206, 0.4736], ["O", "16b", 0.0512, 0.0781, 0.8792]], "relaxed_in": "r²SCAN+rVV10", "starting_structure": "a calculated one from the Materials Project"}, "ground_state": {"method": "r²SCAN+rVV10", "program": "dft", "energy_above_hull_meV_per_atom": 0, "magnetic_order": "none"}, "notes_on_the_results": {"notes": ["Without the coupling, neither edge is a threefold level that lies clear of the other bands, so no split-off energy is given.", "Spins at the valence edge: the band's two branches lie 4.2 meV apart. The edge is a valley away from the k-points at which time reversal makes them meet, so it has no linear coefficient.", "Spins at the conduction edge: the band's two branches lie within 1 meV of each other. Near Γ they have no splitting that is linear in k, or one with a coefficient under 0.05 eV Å. The fit gives about 0.015, which is too small to be resolved here."]}, "run_times": {"this_property": ["r²SCAN single point, 2 runs (10 atoms): 8 s (48 k-points) and 19 s (240 k-points) on 4 vCPUs (AMD EPYC).", "r²SCAN single point with band energies, 2 runs (10 atoms, 48 k-points): 14 s (bands at 21 k-points) and 21 s (bands at 59 k-points) on 4 vCPUs (AMD EPYC).", "r²SCAN+SOC single point with band energies (10 atoms, 48 k-points, with a search for the band edges over many further k-points): 19 s on 16 vCPUs (AMD EPYC).", "Together these used 9.2 vCPU-minutes."]}}